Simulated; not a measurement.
{"formula": "RbH2PO4", "space_group": "I-42d", "property": "lattice thermal conductivity", "of": {"temperature_K": 300}, "method": {"name": "harmonic phonons by finite displacements in r²SCAN", "program": "Our DFT code for the forces and phonopy 4.13 for the interpolation, with our own scripts for the force constants and sums", "known_error": "In our tests of r²SCAN, 11 of 136 crystals with a measured structure had an imaginary mode, and in 7 crystals whose lowest mode was at 20i to 73i cm⁻¹, VASP's lay within 9 cm⁻¹ of it."}, "notes": ["The remaining notes are on the crystal's structure and ground state.", "A real form can lie above another if it is made at high pressure or temperature. DFT can also misrank two forms, as r²SCAN puts rutile above anatase, and hcp Co above bcc.", "The gap in r²SCAN is typically 20 to 30% too narrow, by our tests."], "caution": "Some of these results are doubtful; see the notes after them.", "values": {"conductivity_W_per_m_K": null}, "structure": {"cell": {"a": 7.565, "c": 7.265}, "sites": [["Rb", "4a", 0, 0, 0], ["H", "8d", 0.3639, 0.25, 0.125], ["P", "4b", 0, 0, 0.5], ["O", "16e", 0.0916, 0.6406, 0.8711]], "relaxed_in": "r²SCAN", "starting_structure": "a calculated one from the Materials Project"}, "ground_state": {"method": "r²SCAN", "program": "our DFT code", "energy_above_hull_meV_per_atom": 10, "magnetic_order": "none"}, "notes_on_the_results": {"notes": ["No conductivity was calculated, since the Boltzmann equation needs every phonon to be real.", "There are imaginary modes at 4 of the 4 wavevectors that were calculated. The lowest calculated mode is 759i cm⁻¹ at Γ. It has 71% of its kinetic energy on H and 20% on P. H moves furthest. So the crystal would distort at 0 K, unless zero-point motion prevents it. Heat can make such a structure stable, which harmonic phonons can't show.", "The remaining notes are on the crystal's structure and ground state.", "The crystal lies 10 meV per atom above another structure of this formula, one from the Materials Project in space group Fdd2."]}, "run_times": {"this_property": ["Our DFT code, r²SCAN single point, 15 runs (16 atoms, 4×4×4 k-mesh): 20 to 27 s each on 4 vCPUs (Intel Xeon), summing to 5.6 min.", "Our DFT code, r²SCAN single point, 44 runs (32 atoms, 32 k-points): 9 to 41 s each on 16 vCPUs (Intel Xeon), summing to 11 min.", "Our DFT code, r²SCAN DFPT permittivity and Born charges with their ground state (16 atoms, 45 k-points, further k-points of its own for the field's response): 11 s on 16 vCPUs (Intel Xeon).", "phonopy, phonon spectrum and thermal properties from given force constants (16 atoms): 4 s on 4 vCPUs (AMD EPYC).", "phonopy, phonon density of states from given force constants (16 atoms): 3 s on 4 vCPUs (AMD EPYC).", "Together these used 3.3 vCPU-hours."]}}